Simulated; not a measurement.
{"formula": "Sr2ZnRhO6", "space_group": "P2_1/c", "property": "electric field gradients and quadrupole couplings", "method": {"name": "r²SCAN", "program": "dft", "known_error": "In our tests on 74 crystals, none a known magnet or with a U, 83 quadrupole couplings lay typically 10% from the measured ones, but small ones can be far off, and in four salts with nearly degenerate d orbitals Fe's Mössbauer splittings were mostly 1.6 to 3 times too large."}, "notes": ["The gradients are for atoms at rest. Vzz is the tensor's principal value of largest size. A coupling is the size of eQVzz/h, for the isotope's tabulated quadrupole moment Q (Stone, IAEA, INDC(NDS)-0833, 2021). A site's number counts its element's sites in the structure's order.", "The remaining notes are on the crystal's structure and ground state.", "r²SCAN can choose the wrong magnetic order, or give one to a crystal that really has none."], "caution": "Some of these results are doubtful; see the notes after them.", "structure": {"cell": {"a": 5.596, "b": 5.562, "c": 9.65, "beta": 125.36}, "sites": [["Sr", "4e", 0.2528, 0.0212, 0.7498], ["Zn", "2a", 0, 0, 0], ["Rh", "2d", 0.5, 0, 0.5], ["O", "4e", 0.2047, 0.0048, 0.2582], ["O", "4e", 0.2622, 0.7168, 0.0281], ["O", "4e", 0.3124, 0.2314, 0.0275]], "relaxed_in": "r²SCAN", "starting_structure": "a calculated one from the Alexandria database"}, "values": {"sites": {"Sr": {"Vzz_1e21_V_per_m2": -3.43, "asymmetry": 0.8, "isotope": "87Sr", "quadrupole_coupling_size_MHz": 25.3, "highest_NQR_line_MHz": 3.99}, "Zn": {"Vzz_1e21_V_per_m2": 0.3, "asymmetry": 0.06, "isotope": "67Zn", "quadrupole_coupling_size_MHz": 0.881, "highest_NQR_line_MHz": 0.264}, "Rh": {"Vzz_1e21_V_per_m2": -0.38, "asymmetry": 0.91}, "O1": {"Vzz_1e21_V_per_m2": 9.68, "asymmetry": 0.06, "isotope": "17O", "quadrupole_coupling_size_MHz": 5.99, "highest_NQR_line_MHz": 1.8}, "O2": {"Vzz_1e21_V_per_m2": 9.61, "asymmetry": 0.03, "isotope": "17O", "quadrupole_coupling_size_MHz": 5.95, "highest_NQR_line_MHz": 1.78}, "O3": {"Vzz_1e21_V_per_m2": 9.76, "asymmetry": 0.04, "isotope": "17O", "quadrupole_coupling_size_MHz": 6.04, "highest_NQR_line_MHz": 1.81}}}, "ground_state": {"method": "r²SCAN", "program": "dft", "energy_above_hull_meV_per_atom": 0, "magnetic_order": "antiferromagnetic"}, "notes_on_the_results": {"notes": ["Among the atoms of Zn, Vzz lies along 2 different directions.", "The gradients are those of the magnetic state, whose order, uneven filling of the orbitals or slight distortion can give a site a gradient or an asymmetry that the structure's symmetry forbids. Where it makes a site's atoms differ, the largest is given. Vzz runs from +0.25 to +0.30 at Zn, from −3.43 to −3.15 at Sr and from −0.38 to −0.27 at Rh. An NQR line leaves out the hyperfine field of that order, which would split it.", "Where the asymmetry is near 1, Vzz's sign and axis say little.", "The remaining notes are on the crystal's structure and ground state.", "Without a U, the gap in r²SCAN of a compound with moments on an open d shell can be several times too narrow.", "The ground state leaves out spin–orbit coupling, which is strong on Rh, and can change or remove the moments, and with them the order and any gap."]}, "run_times": {"this_property": ["r²SCAN single point with electric field gradients (40 atoms, 96 k-points, spin-polarised): 71 s on 16 vCPUs (AMD EPYC)."]}}